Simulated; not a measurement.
{"material": "amorphous Sc₁O₁.₂₉N₀.₁₄ on monolayer MoS₂", "family": "amorphous insulators on monolayer channels", "design": {"channel": "MoS2", "host": "Sc", "guest": null, "share": 0.2, "nitrogen": 0.1}, "what": "one periodic stack of amorphous Sc₁O₁.₂₉N₀.₁₄ and monolayer MoS₂, with two interfaces", "formula": "Mo12Sc49H8N7O67S24", "method": "A stack is periodic, with one perfect trigonal prismatic sheet of 12 formula units between the two faces of a film of the insulator. The film was melted and quenched alone by the learned potential PET-MAD, with every mass set to 25 u, and four hydrogens on each face, which extra anions balance (two H₂O in an oxide). Restraints kept it within 21 Å, the anions apart, and each hydrogen on an anion near its face. That potential, with D3's dispersion, laid the sheet on the film and set the stack's height. Then r²SCAN+rVV10 relaxed its atoms for up to about eight steps at Γ, and r²SCAN at one other k-point lined up the sheet and the film's middle by the potentials at their atoms. The insulator's edges are medians over 6 cells of the glass alone, which PET-MAD quenched and r²SCAN relaxed. They are from PBE0 with 1/ε∞ of exact exchange, in one snapshot of PET-MAD's zero-point and 300 K vibrations. The sheet is cut from the 2H crystal, as r²SCAN+rVV10 relaxes that. Its edges are the free sheet's in HSE06, each moved as spin–orbit coupling moves r²SCAN's. The code is our DFT code, but for the crystal, the spin–orbit shifts and the glass's ε∞, which are VASP's.", "check_against_measurements": {"summary": "This method failed its check, against 20 barriers for holes by photoemission on MoS₂ and WS₂ of one or more layers. A change of insulator was 1.31 eV off (root mean square), where 0.5 was allowed and predicting no change gives 1.28. The values were 1.0 eV off, and the worst, one each of TiO₂ and ZnO, 2.5 eV. Three changes of channel on silica were 0.95 eV off, against 0.57. Six conduction edges by internal photoemission were from 0.4 eV too low to 1.4 eV too high. These figures are from before hydrogen was tethered to the anions in the melt. The channel's gap, which the barrier for electrons subtracts, is unchecked, as are the density, the permittivity and the bonds.", "properties": {}}, "caveats": ["The barriers rest on the dipoles of the film's faces, which the potential and the assumed amount of hydrogen set, and the standard errors leave that out. The potential feels no long-range field, and nothing keeps a film unpolarised. So a stack's barriers are for the film's middle, between faces whose own can differ by 2 eV. An insulator that is grown on a sheet may meet it quite differently, and its screening of the sheet's gap isn't included.", "A stack has a gap if r²SCAN gives it over 0.3 eV at its one k-point. The others are averaged in, and the mean is unsound if they are the majority.", "By our own rule, a cell is partly crystallised if its cations' strongest Bragg peak is over half a perfect crystal's. Glassy ones have 0.15 to 0.4 of it, and some lie between.", "The hybrid's gaps of these glasses can miss those of real films by about 2 eV either way. Silica's is 9.9 eV against a measured 8.9 (Afanas'ev and Stesmans, 2000).", "The quick quench leaves defects in some films, such as molecules of water, or silicon with under four anions."], "this_stack": {"electron_barrier_ev": 3.21, "hole_barrier_ev": -0.243, "r2scan_gap_at_one_k_point_ev": 0.907}, "mean_of_all_stacks": {"electron_barrier_ev": 2.758, "hole_barrier_ev": 0.209, "percent_with_a_gap": 100.0}, "partly_crystallised": false, "strongest_bragg_peak_of_the_cations": 0.284, "closest_pair_across_without_hydrogen": {"atoms": "S–O", "angstrom": 2.91}, "hydrogens_on_no_anion": 0, "oxygens_with_two_or_more_hydrogens": 0, "quench_ps": 14.7, "structure_from_learned_potential": {"lattice_angstrom": [[11.0, 0.0, 0.0], [-5.5, 9.526, 0.0], [0.0, 0.0, 23.898]], "sites_fractional": [["Mo", 0.1846, 0.6665, 0.0497], ["S", 0.8468, 0.3308, 0.9872], ["S", 0.8486, 0.3316, 0.1158], ["Mo", 0.3519, 0.0005, 0.0471], ["S", 0.0161, 0.6634, 0.985], ["S", 0.0178, 0.6681, 0.1149], ["Mo", 0.1845, 0.1669, 0.0485], ["S", 0.849, 0.8323, 0.9841], ["S", 0.8499, 0.8336, 0.1134], ["Mo", 0.3521, 0.5, 0.0505], ["S", 0.0167, 0.1678, 0.9843], ["S", 0.0176, 0.1647, 0.1146], ["Mo", 0.5181, 0.8327, 0.0489], ["S", 0.1862, 0.4996, 0.9862], ["S", 0.1846, 0.5008, 0.1155], ["Mo", 0.5177, 0.3333, 0.0491], ["S", 0.1833, 0.9998, 0.9827], ["S", 0.1881, 0.0015, 0.1119], ["Mo", 0.6825, 0.6653, 0.0497], ["S", 0.3518, 0.335, 0.9843], ["S", 0.351, 0.332, 0.1146], ["Mo", 0.8499, 1.0, 0.0489], ["S", 0.5167, 0.665, 0.9847], ["S", 0.5177, 0.6675, 0.115], ["Mo", 0.6817, 0.1637, 0.05], ["S", 0.3505, 0.8313, 0.9833], ["S", 0.3527, 0.8361, 0.1126], ["Mo", 0.8488, 0.4992, 0.0509], ["S", 0.5198, 0.1678, 0.9829], ["S", 0.5152, 0.1653, 0.1137], ["Mo", 0.0174, 0.8333, 0.0486], ["S", 0.6846, 0.5003, 0.9848], ["S", 0.6817, 0.499, 0.1153], ["Mo", 0.0171, 0.3324, 0.0508], ["S", 0.6835, 0.9995, 0.9838], ["S", 0.6836, 0.9987, 0.1145], ["O", 0.1145, 0.2809, 0.7114], ["O", 0.3511, 0.9482, 0.4894], ["N", 0.0355, 0.434, 0.377], ["Sc", 0.2284, 0.2416, 0.4493], ["O", 0.8726, 0.6389, 0.3656], ["O", 0.8219, 0.9909, 0.579], ["Sc", 0.0273, 0.6171, 0.3953], ["Sc", 0.1285, 0.0958, 0.2711], ["Sc", 0.5044, 0.275, 0.7607], ["O", 0.6212, 0.9467, 0.5055], ["O", 0.3735, 0.191, 0.4065], ["Sc", 0.8102, 0.2723, 0.752], ["N", 0.7885, 0.7914, 0.4599], ["O", 0.9224, 0.2616, 0.6091], ["O", 0.6775, 0.2689, 0.4229], ["Sc", 0.6274, 0.8074, 0.5776], ["O", 0.3118, 0.2129, 0.722], ["Sc", 0.7876, 0.5506, 0.7029], ["Sc", 0.1458, 0.7922, 0.4971], ["Sc", 0.3161, 0.3662, 0.6602], ["O", 0.2296, 0.7859, 0.2357], ["Sc", 0.7654, 0.9867, 0.7949], ["O", 0.06, 0.9387, 0.3292], ["N", 0.6374, 0.4747, 0.4919], ["Sc", 0.6018, 0.673, 0.73], ["O", 0.9263, 0.6261, 0.7633], ["N", 0.7222, 0.6847, 0.587], ["Sc", 0.1502, 0.175, 0.7716], ["O", 0.8123, 0.7505, 0.7033], ["O", 0.03, 0.8432, 0.5499], ["Sc", 0.3961, 0.332, 0.3222], ["N", 0.5579, 0.9685, 0.792], ["O", 0.3779, 0.5489, 0.7181], ["O", 0.6775, 0.3002, 0.8015], ["O", 0.1411, 0.903, 0.7465], ["O", 0.7866, 0.3697, 0.6837], ["O", 0.1663, 0.7643, 0.339], ["Sc", 0.8402, 0.9961, 0.4795], ["Sc", 0.8585, 0.2426, 0.4024], ["O", 0.2312, 0.4181, 0.4798], ["Sc", 0.2871, 0.0284, 0.6848], ["O", 0.2492, 0.6836, 0.4581], ["Sc", 0.2437, 0.9784, 0.3713], ["O", 0.0498, 0.9296, 0.2189], ["O", 0.1065, 0.5055, 0.5601], ["Sc", 0.1644, 0.0797, 0.5654], ["Sc", 0.3071, 0.5961, 0.5338], ["Sc", 0.5667, 0.1694, 0.3555], ["O", 0.9744, 0.147, 0.2907], ["O", 0.5445, 0.5137, 0.3668], ["Sc", 0.6155, 0.271, 0.625], ["O", 0.7976, 0.0898, 0.7182], ["Sc", 0.7972, 0.3944, 0.4971], ["O", 0.373, 0.5294, 0.6058], ["O", 0.2355, 0.3378, 0.3729], ["O", 0.5916, 0.1947, 0.538], ["Sc", 0.9701, 0.1355, 0.6531], ["O", 0.3091, 0.0352, 0.6019], ["O", 0.9817, 0.7492, 0.8559], ["Sc", 0.1822, 0.4758, 0.7553], ["O", 0.6052, 0.0657, 0.6209], ["N", 0.8745, 0.2399, 0.4905], ["O", 0.4752, 0.7064, 0.405], ["O", 0.5339, 0.5336, 0.2632], ["O", 0.7474, 0.7864, 0.3277], ["O", 0.5066, 0.6443, 0.5145], ["O", 0.3895, 0.7787, 0.579], ["Sc", 0.592, 0.126, 0.8465], ["O", 0.5992, 0.4856, 0.7381], ["O", 0.7967, 0.4234, 0.5787], ["O", 0.9874, 0.4179, 0.7765], ["N", 0.3398, 0.8588, 0.6997], ["O", 0.4057, 0.0991, 0.8181], ["O", 0.3037, 0.5926, 0.3171], ["Sc", 0.5266, 0.6748, 0.3227], ["Sc", 0.7258, 0.5705, 0.3054], ["O", 0.9734, 0.6602, 0.65], ["Sc", 0.9711, 0.4702, 0.6229], ["O", 0.1463, 0.5582, 0.681], ["O", 0.248, 0.308, 0.2653], ["Sc", 0.4386, 0.9828, 0.5651], ["Sc", 0.5658, 0.9826, 0.6995], ["Sc", 0.3569, 0.6829, 0.6584], ["O", 0.7126, 0.7849, 0.7953], ["Sc", 0.3418, 0.8959, 0.7876], ["Sc", 0.5387, 0.5014, 0.5644], ["Sc", 0.3476, 0.7931, 0.3028], ["O", 0.6053, 0.3399, 0.3022], ["O", 0.5732, 0.8027, 0.6692], ["Sc", 0.8327, 0.6796, 0.5154], ["Sc", 0.9029, 0.8314, 0.3866], ["O", 0.8071, 0.1632, 0.8413], ["Sc", 0.1206, 0.3546, 0.3081], ["O", 0.7249, 0.1491, 0.3335], ["O", 0.555, 0.8578, 0.2923], ["O", 0.0003, 0.4307, 0.8822], ["Sc", 0.1149, 0.7126, 0.7148], ["Sc", 0.7719, 0.9971, 0.3174], ["Sc", 0.7496, 0.1314, 0.5587], ["Sc", 0.454, 0.8627, 0.4448], ["O", 0.5131, 0.1545, 0.7006], ["Sc", 0.0587, 0.3071, 0.5369], ["Sc", 0.5924, 0.6184, 0.4426], ["Sc", 0.9237, 0.816, 0.7819], ["Sc", 0.9164, 0.8077, 0.6277], ["O", 0.3342, 0.2339, 0.5163], ["Sc", 0.0464, 0.7751, 0.2708], ["O", 0.3199, 0.12, 0.3035], ["O", 0.1564, 0.2464, 0.6009], ["Sc", 0.2505, 0.5292, 0.4045], ["O", 0.2007, 0.6788, 0.7943], ["O", 0.4278, 0.9579, 0.3728], ["O", 0.9536, 0.5957, 0.4786], ["O", 0.2166, 0.3523, 0.8177], ["O", 0.8681, 0.6244, 0.2495], ["Sc", 0.5027, 0.2551, 0.4766], ["Sc", 0.0095, 0.576, 0.831], ["O", 0.0578, 0.1159, 0.4953], ["O", 0.4943, 0.3604, 0.6273], ["O", 0.8518, 0.0425, 0.3975], ["O", 0.0602, 0.0071, 0.6474], ["O", 0.97, 0.0172, 0.7942], ["O", 0.0931, 0.857, 0.4303], ["H", 0.2578, 0.8027, 0.197], ["H", 0.5146, 0.5307, 0.2238], ["H", 0.9808, 0.8967, 0.1893], ["H", 0.6067, 0.3121, 0.264], ["H", 0.1848, 0.3573, 0.8548], ["H", 0.0069, 0.4351, 0.9221], ["H", 0.9937, 0.7933, 0.8918], ["H", 0.8849, 0.2472, 0.8591]]}, "structure_after_r2scan": {"lattice_angstrom": [[11.0, 0.0, 0.0], [-5.5, 9.526, 0.0], [0.0, 0.0, 23.898]], "sites_fractional": [["Mo", 0.2071, 0.6266, 0.0507], ["S", 0.8726, 0.2919, 0.9862], ["S", 0.8729, 0.2922, 0.1165], ["Mo", 0.3742, 0.9592, 0.0487], ["S", 0.0398, 0.6275, 0.986], ["S", 0.0406, 0.6268, 0.1165], ["Mo", 0.2078, 0.1267, 0.0502], ["S", 0.8736, 0.7933, 0.9856], ["S", 0.8723, 0.7918, 0.1152], ["Mo", 0.3743, 0.4594, 0.0509], ["S", 0.0405, 0.1272, 0.9851], ["S", 0.0414, 0.1269, 0.1159], ["Mo", 0.5409, 0.7925, 0.0502], ["S", 0.208, 0.4592, 0.9861], ["S", 0.2075, 0.4602, 0.1164], ["Mo", 0.5408, 0.293, 0.0495], ["S", 0.2061, 0.9595, 0.9843], ["S", 0.2104, 0.9607, 0.1146], ["Mo", 0.7065, 0.6252, 0.0504], ["S", 0.3737, 0.2935, 0.9847], ["S", 0.3749, 0.2925, 0.1158], ["Mo", 0.874, 0.9602, 0.0505], ["S", 0.5404, 0.6253, 0.9849], ["S", 0.5407, 0.6263, 0.116], ["Mo", 0.7071, 0.1255, 0.0506], ["S", 0.3737, 0.791, 0.9843], ["S", 0.3749, 0.7939, 0.1151], ["Mo", 0.8735, 0.4595, 0.0511], ["S", 0.5423, 0.1265, 0.9834], ["S", 0.5394, 0.1255, 0.1148], ["Mo", 0.041, 0.7938, 0.0509], ["S", 0.7085, 0.4601, 0.9847], ["S", 0.7057, 0.4584, 0.116], ["Mo", 0.0402, 0.293, 0.051], ["S", 0.7076, 0.9594, 0.9849], ["S", 0.707, 0.9591, 0.116], ["O", 0.1054, 0.2897, 0.711], ["O", 0.3444, 0.9593, 0.4887], ["N", 0.0326, 0.4462, 0.3752], ["Sc", 0.223, 0.2539, 0.4494], ["O", 0.8854, 0.6637, 0.3557], ["O", 0.816, 0.0008, 0.579], ["Sc", 0.0266, 0.6304, 0.3944], ["Sc", 0.1301, 0.1104, 0.2706], ["Sc", 0.4967, 0.2848, 0.7612], ["O", 0.6154, 0.9565, 0.5049], ["O", 0.3696, 0.2047, 0.406], ["Sc", 0.7978, 0.2806, 0.7478], ["N", 0.7839, 0.8006, 0.4588], ["O", 0.9141, 0.2716, 0.6088], ["O", 0.6731, 0.2808, 0.4228], ["Sc", 0.619, 0.8171, 0.578], ["O", 0.304, 0.2238, 0.7242], ["Sc", 0.7779, 0.5616, 0.7005], ["Sc", 0.138, 0.8038, 0.4961], ["Sc", 0.3081, 0.3758, 0.6606], ["O", 0.2276, 0.8126, 0.2359], ["Sc", 0.7563, 0.9938, 0.7954], ["O", 0.0604, 0.9559, 0.3288], ["N", 0.6288, 0.485, 0.4914], ["Sc", 0.5929, 0.682, 0.7301], ["O", 0.9154, 0.631, 0.7619], ["N", 0.7138, 0.6934, 0.5874], ["Sc", 0.139, 0.1856, 0.7726], ["O", 0.8046, 0.7617, 0.7038], ["O", 0.0232, 0.8544, 0.5495], ["Sc", 0.3957, 0.3467, 0.3226], ["N", 0.547, 0.9737, 0.7916], ["O", 0.3677, 0.5563, 0.718], ["O", 0.6714, 0.3056, 0.8014], ["O", 0.1316, 0.9102, 0.7476], ["O", 0.7784, 0.3809, 0.6818], ["O", 0.1676, 0.7781, 0.3398], ["Sc", 0.834, 0.0043, 0.4797], ["Sc", 0.8547, 0.2537, 0.4021], ["O", 0.2252, 0.4298, 0.4792], ["Sc", 0.2771, 0.0395, 0.6852], ["O", 0.2409, 0.6953, 0.4563], ["Sc", 0.2434, 0.9929, 0.3718], ["O", 0.0574, 0.9445, 0.2164], ["O", 0.0978, 0.5167, 0.5591], ["Sc", 0.1589, 0.0922, 0.5651], ["Sc", 0.2993, 0.6075, 0.5334], ["Sc", 0.565, 0.184, 0.3546], ["O", 0.9745, 0.16, 0.2892], ["O", 0.5464, 0.531, 0.3659], ["Sc", 0.6052, 0.2796, 0.6239], ["O", 0.7883, 0.0979, 0.7188], ["Sc", 0.7919, 0.4049, 0.4963], ["O", 0.3618, 0.5382, 0.6055], ["O", 0.2354, 0.3528, 0.3721], ["O", 0.585, 0.2042, 0.5377], ["Sc", 0.9625, 0.1451, 0.6525], ["O", 0.3062, 0.0518, 0.6024], ["O", 0.9665, 0.7457, 0.8567], ["Sc", 0.1715, 0.4839, 0.7545], ["O", 0.5967, 0.0746, 0.6206], ["N", 0.868, 0.2507, 0.4903], ["O", 0.4688, 0.7177, 0.4044], ["O", 0.5257, 0.5453, 0.263], ["O", 0.7459, 0.8007, 0.3251], ["O", 0.4993, 0.6555, 0.5149], ["O", 0.3812, 0.7891, 0.5788], ["Sc", 0.5826, 0.131, 0.8452], ["O", 0.5914, 0.4948, 0.7381], ["O", 0.7889, 0.4357, 0.5775], ["O", 0.9737, 0.4189, 0.7771], ["N", 0.3297, 0.8677, 0.6995], ["O", 0.3974, 0.1061, 0.8188], ["O", 0.3007, 0.607, 0.3152], ["Sc", 0.5224, 0.6884, 0.3228], ["Sc", 0.7233, 0.589, 0.3018], ["O", 0.9643, 0.671, 0.6492], ["Sc", 0.9624, 0.4801, 0.622], ["O", 0.1356, 0.5666, 0.681], ["O", 0.249, 0.3225, 0.2644], ["Sc", 0.4299, 0.9929, 0.5652], ["Sc", 0.556, 0.9898, 0.6989], ["Sc", 0.3467, 0.6909, 0.6579], ["O", 0.7034, 0.7921, 0.7962], ["Sc", 0.3298, 0.902, 0.7873], ["Sc", 0.5287, 0.5105, 0.564], ["Sc", 0.3463, 0.809, 0.302], ["O", 0.6066, 0.3577, 0.3017], ["O", 0.5631, 0.8104, 0.6691], ["Sc", 0.825, 0.6881, 0.5158], ["Sc", 0.9006, 0.8465, 0.3855], ["O", 0.7893, 0.156, 0.8499], ["Sc", 0.12, 0.3689, 0.3074], ["O", 0.7225, 0.1622, 0.3329], ["O", 0.5528, 0.8726, 0.2921], ["O", 0.0124, 0.4417, 0.8833], ["Sc", 0.1042, 0.7216, 0.7142], ["Sc", 0.7707, 0.0114, 0.3167], ["Sc", 0.7416, 0.1403, 0.5581], ["Sc", 0.4484, 0.8744, 0.4445], ["O", 0.5064, 0.1649, 0.7011], ["Sc", 0.0523, 0.3186, 0.5368], ["Sc", 0.5859, 0.6297, 0.443], ["Sc", 0.9143, 0.8225, 0.7818], ["Sc", 0.9096, 0.8195, 0.6276], ["O", 0.3288, 0.2465, 0.5161], ["Sc", 0.0389, 0.7864, 0.2751], ["O", 0.3218, 0.1343, 0.3029], ["O", 0.1481, 0.2561, 0.6009], ["Sc", 0.246, 0.541, 0.4044], ["O", 0.186, 0.683, 0.7938], ["O", 0.4263, 0.9719, 0.3724], ["O", 0.9461, 0.6078, 0.4763], ["O", 0.1941, 0.3588, 0.8198], ["O", 0.8621, 0.6497, 0.243], ["Sc", 0.4973, 0.2658, 0.4764], ["Sc", 0.9954, 0.576, 0.8293], ["O", 0.052, 0.1272, 0.4952], ["O", 0.4853, 0.3706, 0.6277], ["O", 0.8486, 0.0533, 0.397], ["O", 0.0563, 0.0184, 0.6483], ["O", 0.9606, 0.0244, 0.7945], ["O", 0.0888, 0.8711, 0.429], ["H", 0.2544, 0.8593, 0.2003], ["H", 0.4922, 0.5369, 0.2253], ["H", 0.9645, 0.8977, 0.2003], ["H", 0.6051, 0.3271, 0.2637], ["H", 0.1398, 0.3668, 0.8503], ["H", 0.0615, 0.4686, 0.9183], ["H", 0.9741, 0.7872, 0.8929], ["H", 0.871, 0.241, 0.8639]]}, "definitions": "The barrier for holes is the channel's valence edge less the insulator's, and that for electrons is the insulator's conduction edge less the channel's. By our own rule, the glass's valence edge passes over one filled level for every 20 anions, which in oxides usually puts it 0.2 to 0.7 eV under the highest, and with nitrogen can put it further. Its conduction edge passes over up to as many empty levels that are spread over fewer than ten atoms.", "run_times": ["r²SCAN and HSE06 on the channel in our DFT code, 2 runs (3 to 12 atoms): 8 to 30 s each on 16 vCPUs (AMD EPYC, Intel Xeon).", "melt, quench and vibrations of the glass with PET-MAD, 6 runs (107 atoms): 2,250 to 2,379 s each on 4 vCPUs (AMD EPYC).", "r²SCAN relaxation of the glass in our DFT code, 6 runs (107 atoms): 133 to 619 s each on 16 vCPUs (AMD EPYC, Intel Xeon).", "levels of the glass in our DFT code, once with HSE06 and twice with dielectric-dependent PBE0, 6 runs (107 atoms): 190 to 621 s each on 16 vCPUs (AMD EPYC, Intel Xeon).", "melt and quench of the film with PET-MAD, 16 runs (131 atoms): 972 to 2,315 s each on 4 vCPUs (AMD EPYC, Intel Xeon).", "relaxation of the sheet on the film with PET-MAD and D3, 16 runs (167 atoms): 292 to 710 s each on 4 vCPUs (AMD EPYC, Intel Xeon).", "r²SCAN+rVV10 relaxation of the stack in our DFT code, 16 runs (167 atoms): 60 to 296 s each on 16 vCPUs (AMD EPYC, Intel Xeon)."]}